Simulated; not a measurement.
{"formula": "AgAlO2", "space_group": "R3m", "property": "refractive index and optical absorption", "method": {"name": "r²SCAN by independent particles, moved to HSE06's gap, without excitons, local fields, phonons or spin–orbit coupling", "program": "dft", "known_error": "In our tests on 54 crystals with direct gaps over 1.2 eV, it missed the refractive index measured below the gap by 3% on average, while Abbe numbers were about a quarter too high, and absorption near the edge was often only half the measured."}, "notes": ["The onsets share the error of HSE06's gap. In our tests on 80 compounds of Cu or Ag, HSE06 missed the measured gap by 0.35 eV on average, and was usually too narrow.", "The remaining notes are on the crystal's structure and ground state.", "r²SCAN puts Cu's and Ag's filled d levels too high, so such a compound's gap is typically 0.8 to 1.5 eV too narrow, and can close."], "values": {"refractive_index_at_long_wavelengths": 2.15, "electronic_permittivity": 4.62, "refractive_index_at_589_nm": 2.23, "refractive_index_at_589_nm_by_polarisation": {"across c": 2.19, "along c": 2.33}, "birefringence_at_long_wavelengths": 0.103, "birefringence_at_589_nm": 0.139, "abbe_number": 17, "onset_of_direct_absorption_at_1_per_μm_eV": 3.24, "onset_above_band_gap_eV": 0.69, "onset_of_direct_absorption_at_10_per_μm_eV": 4.06, "direct_absorption_at_589_nm_per_μm": 0, "efficiency_of_an_ideal_solar_cell_0.5_μm_thick_by_direct_absorption_percent": 1.8}, "structure": {"cell": {"a": 2.858, "c": 18.174}, "sites": [["Ag", "3a", 0, 0, 0], ["Al", "3a", 0, 0, 0.1627], ["O", "3a", 0, 0, 0.4405], ["O", "3a", 0, 0, 0.8809]], "relaxed_in": "r²SCAN", "starting_structure": "a calculated one from the Alexandria database"}, "ground_state": {"method": "r²SCAN", "program": "dft", "energy_above_hull_meV_per_atom": 80, "magnetic_order": "none"}, "notes_on_the_results": {"notes": ["Every transition is moved up by 1.01 eV, which makes the least direct gap 3.21 eV, as in HSE06. The band gap in HSE06 is 2.55 eV, and without phonons nothing is absorbed between the two.", "The transition across r²SCAN's least direct gap, at Γ, is allowed: its Kane energy 2|p|²/m is 1.82 eV, as a mean over polarisations (2.7 across c and 0.00 along c). That is summed over the 2 transitions within about 0.03 eV of the lowest.", "Some polarisation reaches 1 per μm at 3.22 eV, and at 3.69 eV all of them do, a spread of 0.47 eV. By axis, it is first reached at 3.22 eV across c and 3.69 eV along c.", "Up to 10 eV, the mean ε₂, smoothed by 0.1 eV, has peaks of 5.6 at 5.4 eV, 6.2 at 6.1 eV and 1.5 at 9.6 eV.", "Sunlight (AM1.5G) offers 5.6 mA/cm² above the band gap of 2.55 eV, of which a film 500 nm thick on a mirror, with no reflection at its front, absorbs 0.9 by direct transitions. With only the radiative loss of a perfect absorber with that gap, a film's efficiency would be 1.8%. With so indirect a gap a real film also absorbs with a phonon's help, as silicon does, and could be far more efficient.", "The remaining notes are on the crystal's structure and ground state.", "The crystal lies 80 meV per atom above another structure of this formula, a measured one (COD 1509232) in space group P6_3/mmc."]}, "run_times": {"this_property": ["HSE06 single point (4 atoms, 256 k-points): 7 s on 16 vCPUs (AMD EPYC).", "r²SCAN single point with independent-particle optics (4 atoms, 400 k-points, 28 bands, k·p interpolation between the k-points): 15 s on 4 vCPUs (AMD EPYC).", "r²SCAN single point with independent-particle optics (4 atoms, 400 k-points, 1 k-point for the optics, 7 empty bands): 5 s on 4 vCPUs (AMD EPYC).", "Together these used 3.2 vCPU-minutes."]}}